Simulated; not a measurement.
{"formula": "BaSrAmHfO6", "space_group": "P-1", "property": "orbital make-up of the electronic states", "method": {"name": "r²SCAN, with Löwdin's projections of the states", "program": "our DFT code", "known_error": "In our tests on 61 crystals, our DFT code and VASP agreed within 0.05 eV on a centre and 1 point on a share nine times in ten, but another choice of orbitals often changes a share by 10 to 60% of itself, and typically moves a centre by 0.1 eV, or by 0.3 for an early metal's d and 0.7 for a metal's p."}, "notes": ["Our DFT code projects the states on free atoms' orbitals, made orthogonal by Löwdin's method, and our own script averages over energy, so counts and shares are approximate.", "A shell's centre is the mean energy of the middle 80% of its filled states, over all its element's atoms, and its marks are the means around their 10% and 90% points. Its count includes its share of the bonds, so a formally empty shell has one too.", "What a shell has below the lowest energy that is counted, as in the 2s bands of N, O and F, is left out, so its count can be short.", "Energies are from the valence-band top, and states are counted down to −12 eV, or −17 for Ba 5p. A shell may have gaps between its marks, so its centre is a mean and needn't be a level. Weight in a distant band can pull a mark far out, and the centre too.", "In reality the 5f states of Am are much changed by spin–orbit coupling and by correlation, which are left out, so their figures are only a rough guide.", "The shares of the highest filled and the lowest empty state are means over any states that are degenerate with them. Those within 0.3 eV can differ, since a flatter band nearby can outweigh that state.", "The rest of the states lies in shells that aren't named, such as most elements' outer s, or in no orbital, as between the atoms. Most metals' empty p shells aren't projected on, so their neighbours' counts and shares take in part of that weight.", "The empty d shells of Ba and Sr are projected on for the shares, and not for the counts.", "The d shells of Ba, Sr and Am are wide enough to take in part of the neighbours' states, so their weight in the filled states can be too high.", "These states are calculated without spin–orbit coupling, which would split Ba 5p and Hf 5d.", "The remaining notes are on the crystal's structure and ground state.", "Nearly all the compounds of Am from which the hull is built are copies of like elements' compounds, so a missing competing phase is likelier than usual.", "A partly filled 5f shell has several states in r²SCAN, and a calculation can end in one that is up to 0.1 eV per atom above the lowest, with another gap and another ranking of the magnetic orders. In our tests against measurement, r²SCAN bound trivalent americium too weakly, by about 0.8 eV for each Am atom, and tetravalent by 0.4. So it can make americium divalent where it really isn't.", "r²SCAN puts the filled 5f levels of americium too high and the empty ones too low, so the real gap may be much wider than r²SCAN's, as it was by 1.5 to 2 eV in our tests of three dioxides.", "r²SCAN can choose the wrong magnetic order, or give one to a crystal that really has none."], "caution": "The crystal's structure or ground state is in some doubt; see the notes after the results.", "structure": {"cell": {"a": 5.981, "b": 5.982, "c": 8.48, "alpha": 90.41, "beta": 90.21, "gamma": 90.4}, "sites": [["Ba", "2i", 0.0052, 0.5156, 0.7505], ["Sr", "2i", 0.4969, 0.0258, 0.7518], ["Am", "1a", 0, 0, 0], ["Am", "1h", 0.5, 0.5, 0.5], ["Hf", "1b", 0, 0, 0.5], ["Hf", "1e", 0.5, 0.5, 0], ["O", "2i", 0.0713, 0.9927, 0.2572], ["O", "2i", 0.2211, 0.2662, 0.5278], ["O", "2i", 0.2224, 0.2868, 0.9771], ["O", "2i", 0.2701, 0.7845, 0.5414], ["O", "2i", 0.3006, 0.7772, 0.9514], ["O", "2i", 0.44, 0.5466, 0.2394]], "relaxed_in": "r²SCAN", "starting_structure": "a guess, made by putting other elements into another crystal's structure, with its cell estimated from like compounds, by learned potentials and a fit to DFT's volumes"}, "values": {"filled_shells": {"Ba 5p": {"electrons_per_atom": 5.9, "centre_eV": -11.85, "lower_mark_eV": -12.0, "upper_mark_eV": -10.5}, "Am 6d": {"electrons_per_atom": 1.5, "centre_eV": -3.85, "lower_mark_eV": -6.0, "upper_mark_eV": -2.7}, "Am 5f": {"electrons_per_atom": 5.9, "centre_eV": -1.53, "lower_mark_eV": -3.4, "upper_mark_eV": -0.5}, "Hf 5d": {"electrons_per_atom": 1.8, "centre_eV": -4.04, "lower_mark_eV": -4.8, "upper_mark_eV": -2.8}, "O 2p": {"electrons_per_atom": 5.0, "centre_eV": -3.06, "lower_mark_eV": -4.6, "upper_mark_eV": -1.8}}, "shares_within_0.3_eV_of_the_valence_band_top_percent": {"Am 5f": 52, "O 2p": 42, "Hf 5d": 1, "the rest": 4}, "shares_within_0.3_eV_of_the_conduction_band_bottom_percent": {"Am 5f": 75, "O 2p": 18, "Hf 5d": 2, "the rest": 4}, "shares_of_the_highest_filled_state_percent": {"O 2p": 48, "Am 5f": 47, "Sr 4d": 1, "the rest": 4}, "shares_of_the_lowest_empty_state_percent": {"Am 5f": 78, "O 2p": 13, "Hf 5d": 4, "Ba 5d": 1, "Sr 4d": 1, "the rest": 3}, "other_spins_edge_below_the_valence_band_top_eV": 1.51, "other_spins_edge_above_the_conduction_band_bottom_eV": 1.85, "top_and_bottom_have_opposite_spins": false}, "ground_state": {"method": "r²SCAN", "program": "our DFT code", "energy_above_hull_meV_per_atom": 46, "magnetic_order": "ferromagnetic", "kind_of_order_is_decided_in_this_method": false}, "notes_on_the_results": {"notes": ["The highest energy at which Ba 5p holds most of the states is −11.62 eV, and the next band begins 0.25 eV above that.", "The remaining notes are on the crystal's structure and ground state.", "The ground state's moments on americium are the spins alone, without the orbital moments that spin–orbit coupling brings. The real moments on americium, and their order, may be quite different, or they may vanish.", "The magnetic order is undecided, since the lowest states are too close to rank with confidence.", "The gap depends on the order: in r²SCAN and on the same k-points, another state, with opposed spins and no net moment, has a gap that is 0.38 eV wider."]}, "run_times": {"this_property": ["Our DFT code, r²SCAN single point with density of states, 2 runs (20 atoms, 100 k-points, 700-point k-mesh for the density of states, spin-polarised): 6.1 to 6.6 min each on 16 vCPUs (Intel Xeon).", "Of these, the runs added for the analysis of the shells (methods run: r²SCAN) used 98 vCPU-minutes.", "Of these, the runs added for the analysis of the band edges (methods run: r²SCAN) used 1.8 vCPU-hours.", "A calculation may also rest on runs that weren't added for it."]}}